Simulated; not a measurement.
{"material": "P-62m TaN(10-10) on Fd-3m Fe₃O₄(111)", "family": "joints between two conductors", "design": {"substrate": "Fe3O4", "film": "TaN", "fit": 1}, "method": "One abrupt interface between two stoichiometric slabs in vacuum, at 0 K, with the film strained to the substrate. Indices are on the axes of each space group's standard setting. Each crystal was relaxed beforehand in r²SCAN+rVV10 in VASP. The learned potential PET-MAD ranked its faces and endings, and with D3 chose the arrangement, and but for magnetic metals and some other magnets set the film's thinning and inner displacements and each slab's far face, which DFT holds as they are. r²SCAN+rVV10 in our DFT code (PAW, 480 eV, dipole correction) relaxed up to 6 Å on each side of the interface, and the same atoms of each slab alone, for up to three pairs of endings. The values are those of the pair with the highest work of separation less the cost of its two cuts, which is the potential's less what the bare slabs gain in DFT.", "check_against_measurements": {"summary": "The works were compared with published values for 30 pairs. The 6 pairs of solid elements, whose values rest on estimated surface energies, were 0.27 J/m² off (root mean square), but the 24 of a metal on a carbide, nitride or boride, mostly measured as liquid drops and then raised by 28% (the median by which the solid metals' calculated surface energies exceed their liquids' measured surface tensions), were 1.3 J/m² too high on average, and their differences hardly beat predicting none (1.15 against 1.26 J/m²). The work functions of 41 faces, nearly all of elements, were 0.31 eV off, and 0.11 eV too low on average. Works between other compounds, and the distance, are unchecked. About a fifth of the library was added after this comparison: most of its magnets, ordered alloys and semimetals, every crystal of over 24 atoms, and those with Pr, Nd or a noble gas.", "properties": {"work of separation": {"bar": "missed, with an error in a change of 1.18 J/m², against a bar of 0.45 and 1.44 for predicting no change", "least_change_taken_as_resolved": "1.45 J/m²"}, "contact potential": {"bar": "missed, with an error in a change of 0.41 eV, against a bar of 0.30 and 0.82 for predicting no change", "least_change_taken_as_resolved": "0.45 eV"}}}, "warnings": ["r²SCAN often makes a magnetic metal's moments too large, as it may Fe₃O₄'s.", "Nothing tests how far the two crystals would react in time, or whether this interface could be grown. Other faces, endings or oxygen contents can give very different values."], "substrate": {"formula": "Fe3O4", "space_group": "Fd-3m", "lattice_lengths_A": [8.33, 8.33, 8.33], "face": "(111)", "cells_in_the_ending": 1, "outer_planes_before_relaxing": "Fe, Fe at 0.6 Å, O₄ at 1.2 Å, Fe₃ at 2.4 Å", "on_the_relaxed_bare_face": "each element's outermost atom lies at a depth of 0.0 Å for Fe and 0.9 Å for O", "bare_work_function_eV": 3.63}, "film": {"formula": "TaN", "space_group": "P-62m", "lattice_lengths_A": [5.193, 5.193, 2.905], "face": "(10-10)", "cells_in_the_ending": 1, "outer_planes_before_relaxing": "TaN, TaN at 1.6 Å, TaN at 2.9 Å", "on_the_relaxed_bare_face": "each element's outermost atom lies at a depth of 0.0 Å for Ta and 0.1 Å for N", "note": "The lattice lengths are the unstrained crystal's, and the bare levels the strained film's.", "bare_work_function_eV": 3.77}, "fit": "2 cells of TaN(10-10) on 1 of Fe₃O₄(111), with [0001] along [10-1], in 30.0 Å² and 78 atoms; the film is strained by +1.4% and −1.8% in the plane and +0.5% along its normal", "values": {"work_of_separation_J_per_m2": 3.79, "shortest_distance_across_A": 1.85, "contact_potential_eV": 0.14}, "standard_errors": {}, "definitions": {"work_of_separation_J_per_m2": "The energy to part the interface into two relaxed slabs, with the film still strained.", "shortest_distance_across_A": "The shortest distance between an atom of the substrate and one of the film.", "contact_potential_eV": "The film's work function less the substrate's, on the bare faces that join."}, "search": ["the learned potential PET-MAD, with D3's dispersion, relaxed 96 placings of 6 pairs of endings, and has a work of separation of 4.76 J/m² for this one", "Fe₃O₄ ends, before relaxing and in one cell of its face, in Fe, Fe at 0.6 Å, O₄ at 1.2 Å, Fe₃ at 2.4 Å", "TaN ends, before relaxing and in one cell of its face, in TaN, TaN at 1.6 Å, TaN at 2.9 Å", "the potential has no spin, and was given V in place of Fe", "in the search, magnetic Fe₃O₄ kept its bulk's structure throughout"], "other_endings": ["in the same DFT with TaN ending in TaN, TaN at 1.8 Å, which ranks 0.22 J/m² behind: contact potential +0.98 eV and work of separation 3.49 J/m², with a bare work function of 4.61 eV for TaN and Ta–O nearest across (its joined cell's furthest atom, of Fe, moved 1.18 Å; less sure, for an unsettled relaxation)", "in the same DFT with TaN ending in TaN, TaN at 1.4 Å, TaN at 3.0 Å, which ranks 0.47 J/m² behind: contact potential +0.90 eV and work of separation 3.24 J/m², with a bare work function of 4.53 eV for TaN and Ta–O nearest across (its joined cell's furthest atom, of Fe, moved 0.33 Å)"], "bonding": "shortest distance across 1.85 Å (N–Fe, the film's atom first); contacts within 1.17 times their covalent radii and 0.7 Å of both atoms' shortest: N–Fe 6.7 per nm² at 1.85–2.00 Å, Ta–O 6.7 per nm² at 1.96–2.08 Å, Ta–Fe 6.7 per nm² at 2.52–2.69 Å", "magnetism": ["bulk Fe₃O₄ is ferrimagnetic, with 3.8 µB on Fe (opposed) and 3.8 µB on Fe and 4.0 µB for each formula unit, which came lowest from 7 collinear starts in VASP's r²SCAN before it was relaxed, by 116 meV for each magnetic atom; longer and non-collinear orders weren't tried, and the real crystal's may differ", "in our DFT code's spheres, which differ from VASP's, its magnetic atoms nearest the interface have 3.0 µB on Fe, against 3.0 to 3.1 µB on Fe at the bare face; inside the slab they have 3.6 µB on Fe", "with spins started as in the bulk, the joined cell has 24.8 µB, and its parts 26.0"], "moments_of_the_structures_atoms_bohr_magnetons": [-3.46, -0.0, -0.0, -0.0, 0.51, 3.8, 3.8, 3.8, 0.08, 0.08, 0.08, 0.08, -3.52, 3.64, -3.53, 0.06, 0.06, 0.06, 0.08, 3.58, 3.58, 3.58, 0.08, 0.09, 0.08, 0.08, -3.52, 3.56, -3.52, 0.07, 0.05, 0.07, 0.02, 3.46, 3.48, 3.47, 0.13, 0.11, 0.08, 0.03, -3.05, 3.04, -0.01, 0.01, -0.01, -0.0, -0.03, -0.0, -0.0, -0.0, -0.0, -0.0, -0.0, -0.0, 0.01, 0.0, -0.01, 0.01, 0.06, 0.04, -0.01, -0.01, 0.01, -0.0, 0.03, 0.0, -0.0, 0.0, 0.0, -0.0, -0.0, -0.0, 0.01, -0.0, 0.0, 0.01, -0.0, -0.05], "structure": {"cell_A": [[5.89, 0.0, 0.0], [-2.945, 5.101, 0.0], [0.0, 0.0, 40.32]], "symbols": "Fe O O O O Fe Fe Fe O O O O Fe Fe Fe O O O O Fe Fe Fe O O O O Fe Fe Fe O O O O Fe Fe Fe O O O O Fe Fe Ta N N Ta Ta N Ta N N Ta Ta N Ta N N Ta Ta N Ta N N Ta Ta N Ta N N Ta Ta N Ta N N Ta Ta N", "substrate_atoms": 42, "positions_from_the_learned_potential_A": [[0.0, 3.4, 6.72], [-1.53, 4.28, 7.34], [1.53, 4.28, 7.34], [-0.0, 1.64, 7.34], [2.95, 1.7, 7.38], [4.42, 0.85, 8.52], [1.47, 0.85, 8.52], [2.95, 3.4, 8.52], [5.89, 0.0, 9.65], [1.53, 2.52, 9.7], [4.36, 2.52, 9.7], [2.95, 0.06, 9.7], [0.0, 3.4, 10.32], [2.95, 1.7, 10.92], [5.89, 0.0, 11.53], [4.36, 0.88, 12.15], [1.53, 0.88, 12.15], [2.95, 3.34, 12.15], [0.0, 3.4, 12.19], [1.47, 2.55, 13.33], [4.42, 2.55, 13.33], [2.95, 0.0, 13.33], [2.95, 1.7, 14.46], [-1.42, 4.22, 14.51], [1.42, 4.22, 14.51], [-0.0, 1.76, 14.51], [5.89, 0.0, 15.13], [0.0, 3.4, 15.73], [2.95, 1.7, 16.33], [1.42, 2.58, 16.96], [-1.42, 2.58, 16.96], [-0.0, 5.04, 16.96], [5.89, 0.0, 17.0], [-1.47, 4.25, 18.14], [1.47, 4.25, 18.14], [-0.0, 1.7, 18.14], [0.0, 3.4, 19.27], [4.47, 0.82, 19.32], [1.42, 0.82, 19.32], [2.95, 3.47, 19.32], [2.95, 1.7, 19.94], [0.0, 0.0, 20.54], [-1.41, 3.12, 33.57], [0.06, 1.69, 33.6], [3.01, 4.29, 32.65], [4.48, 0.75, 32.3], [0.06, 3.36, 30.77], [0.06, 1.34, 30.81], [4.48, 0.8, 29.29], [3.01, 4.35, 29.01], [0.06, 1.8, 28.05], [1.53, 3.36, 27.77], [0.06, 0.83, 26.25], [3.0, 3.91, 26.3], [-1.4, 3.37, 24.8], [0.06, 1.83, 24.5], [3.0, 4.44, 23.69], [4.49, 0.81, 23.2], [0.08, 3.41, 21.59], [0.06, 1.47, 21.77], [1.53, 3.12, 33.57], [3.01, 1.69, 33.6], [0.06, 4.29, 32.65], [1.54, 0.75, 32.3], [3.01, 3.36, 30.77], [3.01, 1.34, 30.81], [1.54, 0.8, 29.29], [0.06, 4.35, 29.01], [3.01, 1.8, 28.05], [-1.42, 3.36, 27.77], [3.01, 0.85, 26.24], [0.06, 3.95, 26.28], [1.51, 3.37, 24.8], [3.0, 1.83, 24.43], [0.06, 4.32, 23.46], [1.52, 0.81, 23.2], [3.03, 3.25, 22.11], [3.0, 1.21, 21.71]], "relaxed_positions_A": [[0.0, 3.4, 6.72], [-1.53, 4.28, 7.34], [1.53, 4.28, 7.34], [0.0, 1.64, 7.34], [2.95, 1.7, 7.38], [4.42, 0.85, 8.52], [1.47, 0.85, 8.52], [2.95, 3.4, 8.52], [5.89, 0.0, 9.65], [1.53, 2.52, 9.7], [4.36, 2.52, 9.7], [2.95, 0.06, 9.7], [0.0, 3.4, 10.32], [2.95, 1.7, 10.92], [5.89, 0.0, 11.53], [4.36, 0.88, 12.15], [1.53, 0.88, 12.15], [2.95, 3.34, 12.15], [0.0, 3.4, 12.19], [1.47, 2.55, 13.33], [4.42, 2.55, 13.33], [2.95, 0.0, 13.33], [2.95, 1.7, 14.46], [-1.42, 4.22, 14.51], [1.42, 4.22, 14.51], [0.0, 1.76, 14.51], [5.89, -0.01, 15.17], [-0.0, 3.42, 15.63], [2.93, 1.7, 16.34], [1.42, 2.61, 17.02], [-1.44, 2.6, 16.94], [0.0, 5.03, 16.92], [5.91, -0.06, 17.02], [-1.31, 4.15, 18.16], [1.42, 4.23, 18.17], [-0.01, 1.75, 18.07], [0.08, 3.49, 19.67], [4.53, 0.81, 19.18], [1.4, 0.76, 19.16], [3.01, 3.5, 19.74], [2.94, 1.49, 19.82], [0.04, 0.3, 20.45], [-1.42, 3.14, 33.57], [0.06, 1.71, 33.6], [3.01, 4.31, 32.64], [4.48, 0.76, 32.3], [0.06, 3.38, 30.77], [0.06, 1.36, 30.8], [4.48, 0.82, 29.28], [3.01, 4.37, 29.0], [0.06, 1.82, 28.04], [1.53, 3.38, 27.76], [0.06, 0.82, 26.27], [3.0, 3.91, 26.27], [-1.41, 3.37, 24.76], [0.06, 1.82, 24.52], [3.0, 4.37, 23.54], [4.47, 0.83, 23.24], [0.06, 3.41, 21.62], [0.06, 1.48, 21.88], [1.53, 3.14, 33.57], [3.01, 1.71, 33.6], [0.06, 4.31, 32.64], [1.53, 0.76, 32.3], [3.01, 3.38, 30.77], [3.01, 1.36, 30.8], [1.53, 0.82, 29.28], [0.06, 4.37, 29.0], [3.01, 1.82, 28.04], [-1.42, 3.38, 27.76], [3.0, 0.83, 26.27], [0.06, 3.91, 26.27], [1.53, 3.37, 24.76], [3.0, 1.82, 24.51], [0.06, 4.35, 23.5], [1.54, 0.83, 23.24], [3.01, 3.29, 21.81], [3.01, 1.26, 21.8]], "largest_force_eV_per_A": 0.079}, "run_times": ["structure search with the learned potential PET-MAD and D3 (78 atoms): 185 s on 16 vCPUs (AMD EPYC).", "r²SCAN+rVV10 relaxation of a slab in our DFT code, 9 runs (36 to 78 atoms): 74 to 3,860 s each on 16 vCPUs (AMD EPYC, Intel Xeon).", "r²SCAN+rVV10 single point of a slab in our DFT code, 7 runs (36 to 78 atoms): 38 to 897 s each on 16 vCPUs (Intel Xeon)."]}